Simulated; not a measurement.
{"formula": "CaLa3Mg2", "space_group": "P4/mmm", "property": "electric field gradients and quadrupole couplings", "method": {"name": "r²SCAN", "program": "dft", "known_error": "In our tests on 74 crystals, 83 quadrupole couplings of various elements lay typically 10% from the measured ones, and within 25% four times in five, though small ones can be far off."}, "notes": ["The gradients are for atoms at rest. Vzz is the tensor's principal value of largest size. A coupling is the size of eQVzz/h, for the isotope's tabulated quadrupole moment Q (Stone, IAEA, INDC(NDS)-0833, 2021). A site's number counts its element's sites in the structure's order."], "caution": "Some of these results are doubtful; see the notes after them.", "values": {"sites": {"Ca": {"Vzz_1e21_V_per_m2": 0.55, "asymmetry": 0.0, "isotope": "43Ca", "quadrupole_coupling_size_MHz": 0.546, "highest_NQR_line_MHz": 0.117}, "La1": {"Vzz_1e21_V_per_m2": 5.31, "asymmetry": 0.0, "Vzz_axis": "along c (towards a neighbouring La)", "isotope": "139La", "quadrupole_coupling_size_MHz": 26.5, "highest_NQR_line_MHz": 5.67}, "La2": {"Vzz_1e21_V_per_m2": -0.37, "asymmetry": 0.0, "Vzz_axis": "along c", "isotope": "139La", "quadrupole_coupling_size_MHz": 1.82, "highest_NQR_line_MHz": 0.391}, "Mg": {"Vzz_1e21_V_per_m2": 0.09, "asymmetry": 0.0, "isotope": "25Mg", "quadrupole_coupling_size_MHz": 0.421, "highest_NQR_line_MHz": 0.126}}}, "structure": {"cell": {"a": 4.017, "c": 12.827}, "sites": [["Ca", "1a", 0, 0, 0], ["La", "1d", 0.5, 0.5, 0.5], ["La", "2h", 0.5, 0.5, 0.2021], ["Mg", "2g", 0, 0, 0.3489]], "relaxed_in": "r²SCAN", "starting_structure": "a calculated one from the Alexandria database"}, "ground_state": {"method": "r²SCAN", "program": "dft", "energy_above_hull_meV_per_atom": 26, "magnetic_order": "none"}, "notes_on_the_results": {"notes": ["At Ca and Mg, a coarser mesh of k-points may change the gradient by up to a quarter, or by 0.04 × 10²¹ V/m² where it is small."]}, "run_times": {"this_property": ["r²SCAN single point with electric field gradients (6 atoms, 1,936 k-points): 11 s on 16 vCPUs (AMD EPYC).", "r²SCAN single point with electric field gradients (6 atoms, 968 k-points): 24 s on 4 vCPUs (AMD EPYC).", "Together these used 4.5 vCPU-minutes."]}}